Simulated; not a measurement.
{"material": "amorphous Al₃₇Sr₃₀B₂₇Si₆ oxide", "family": "silicate glasses and oxynitrides", "design": {"base": "Al", "second": "Sr", "second_percent": 30, "third": "B", "third_percent": 27, "fourth": "Si", "fourth_percent": 6, "nitrogen": 0}, "nominal_atomic_percent": {"Al": 15.55, "B": 11.34, "O": 57.98, "Si": 2.52, "Sr": 12.61}, "method": "The learned potential PET-MAD-S 1.6 cooled 6 melts of about 100 atoms (starting temperature 3800 to 4400 K) at 110 to 120 K/ps, with its pressure corrected to DFT's, to 45% of their starting temperature, and then to 300 K in a few ps. r²SCAN+rVV10 then relaxed each glass's atoms and volume at 0 K. Springs kept the hot anions from pairing. So fast a quench leaves more disorder than a real glass has, and the composition may really crystallise or unmix. VASP then calculated the cells in r²SCAN+rVV10 at one k-point, without spin. A cell counts as relaxed if no force is over 0.15 eV/Å. A learned potential proposes how the ions follow a strain or a field, and directions in which it slides are pinned. That can leave one cell's modulus a fifth too high. The moduli are Voigt's averages, an upper bound. Neighbours are counted within 1.32 times the cation's usual distance to its three nearest anions, and their means are over the cations. The mean bond length averages each kind of bond's median. The formation energy is from the elements' crystals and molecules, whose runs had their own cutoff and k-meshes, with no correction. The electrons' responses are plain r²SCAN's. The spectrum is of independent electrons on a finer mesh, with the empty bands raised by HSE06's shift. Tauc's line is fitted where α is 30,000 to 200,000 per cm, and no gap is given where it ends well below the cells' lowest transitions. The index is at 633 nm, from ε∞ in a finite field, with that spectrum's dispersion.", "check_against_measurements": {"summary": "Against measurements on dense films and bulk glasses of oxides and oxynitrides, this method's mean error, and its root-mean-square error in a change, were: density 1% low and 5% (45 cases); Young's modulus 18% low and 21% (29 cases); index 1% high and 3% (34 cases); dielectric constant κ 3% low and 37% (76 cases); Tauc gap 13% low and 23% (31 cases, and 1 with no value). Over amorphous materials of all sorts, they were 1% high and 2% for 50 bond lengths, and 1% high and 13% for 53 coordination numbers. No formation energy or thermal conductivity was compared.", "properties": {"density": {"bar": "met", "least_change_taken_as_resolved": "12%"}, "Young's modulus": {"bar": "missed, with an error in a change of 21% (23% among films), against a bar of 11% and 64% for predicting no change", "least_change_taken_as_resolved": "26%"}, "refractive index": {"bar": "missed, with an error in a change of 4.1% among films, against a bar of 3.5% and 19% for predicting no change", "least_change_taken_as_resolved": "7%"}, "dielectric constant κ": {"bar": "missed, with an error in a change of 37% (45% among films), against a bar of 15% and 90% for predicting no change", "least_change_taken_as_resolved": "57%"}, "Tauc gap": {"bar": "missed, with an error in a change of 23%, against a bar of 9% and 39% for predicting no change", "least_change_taken_as_resolved": "26%"}, "mean bond length": {"bar": "missed, with an error in a change of 2.7% among films, against a bar of 2% and 22% for predicting no change", "least_change_taken_as_resolved": "4%"}, "mean coordination number": {"bar": "missed, with an error in a change of 13% (15% among films), against a bar of 10% and 69% for predicting no change", "least_change_taken_as_resolved": "17%"}}}, "density_g_per_cm3": {"mean": 3.264, "standard_error": 0.019, "cells": 6}, "youngs_modulus_gpa": {"mean": 63.517, "standard_error": 2.838, "cells": 6}, "refractive_index": {"mean": 1.626, "standard_error": 0.002, "cells": 4}, "static_dielectric_constant": {"mean": 8.287, "standard_error": 0.086, "cells": 4}, "tauc_gap_ev": {"mean": 5.898, "standard_error": 0.031, "cells": 4}, "mean_coordination": {"mean": 4.779, "standard_error": 0.021, "cells": 6}, "mean_bond_length_angstrom": {"mean": 2.075, "standard_error": 0.007, "cells": 6}, "formation_energy_ev_per_atom": {"mean": -3.088, "standard_error": 0.004, "cells": 6}, "reuss_lower_bound_on_youngs_modulus_gpa": 56.807, "neighbours": {"Al": {"O": {"number": 4.258, "median_distance_angstrom": 1.769}}, "B": {"O": {"number": 3.029, "median_distance_angstrom": 1.381}}, "O": {"Al": {"number": 1.135, "median_distance_angstrom": 1.769}, "B": {"number": 0.599, "median_distance_angstrom": 1.381}, "Si": {"number": 0.172, "median_distance_angstrom": 1.628}, "Sr": {"number": 1.559, "median_distance_angstrom": 2.615}}, "Si": {"O": {"number": 4.0, "median_distance_angstrom": 1.628}}, "Sr": {"O": {"number": 7.158, "median_distance_angstrom": 2.615}}}, "spectrum": {"note": "Near and below the gap it includes the defect states that so fast a quench leaves.", "photon_energy_ev": [4.9, 5.4, 5.9, 6.4, 6.9, 7.4, 7.9, 8.4, 8.9], "epsilon_2": [0.0, 0.003, 0.033, 0.097, 0.231, 0.418, 0.679, 1.076, 1.579]}, "notes_on_the_results": {"remarks": ["HSE06's highest filled and lowest empty levels at Γ, which may be a defect's, lie 5.23, 5.58, 5.28, 5.33 eV apart in the cells. It puts the six levels on each side of the gap 1.13 eV further apart, on average, than r²SCAN does.", "Tauc's line is fitted to the cells' mean r²SCAN spectrum of independent electrons, raised by that much, where α is 30,000 to 200,000 cm⁻¹. α first reaches 10,000 cm⁻¹ at 6.15 eV and 100,000 cm⁻¹ at 7.60 eV.", "The cells' own indices are 1.627, 1.626, 1.630, 1.620, and those cells' mean density is 3.287 g/cm³."]}, "run_times": ["melt and quench on the learned potential PET-MAD-S 1.6 (with VASP's single points, to correct its pressure), 6 runs (98 to 102 atoms): 8,747 to 10,978 s each on 4 vCPUs (AMD EPYC).", "r²SCAN+rVV10 relaxation in VASP, 6 runs (98 to 102 atoms): 200 to 1,417 s each on 16 vCPUs (AMD EPYC, Intel Xeon).", "r²SCAN response to a field in VASP, 4 runs (98 to 102 atoms): 1,292 to 2,056 s each on 16 vCPUs (AMD EPYC, Intel Xeon).", "r²SCAN+rVV10 force constants in VASP, 4 runs (98 to 102 atoms): 477 to 745 s each on 16 vCPUs (AMD EPYC, Intel Xeon).", "r²SCAN+rVV10 elastic constants in VASP, 6 runs (98 to 102 atoms): 741 to 1,561 s each on 16 vCPUs (AMD EPYC).", "HSE06 levels in VASP, 4 runs (98 to 102 atoms): 181 to 203 s each on 16 vCPUs (AMD EPYC).", "r²SCAN optical spectrum in VASP, 4 runs (98 to 102 atoms): 531 to 898 s each on 16 vCPUs (AMD EPYC)."]}